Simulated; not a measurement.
{"formula": "ZnAl2Se4", "space_group": "I-4", "property": "point defect", "of": {"defect": "Ni on Zn's site"}, "method": {"name": "r²SCAN supercell at one k-point, searched from several starting structures in PBEsol, corrected for its size, and set against HSE06's band edges", "program": "VASP 6.6.1, with our DFT code for the band edges and the permittivity, and pydefect 0.10.1 for the correction", "known_error": "Twenty-nine levels of Ti to Cu, nearly all in tetrahedral semiconductors, were 0.2 eV from measured ones on average, but both in gaps of over 3.5 eV were 0.8 too high; formation energies were 0.5 eV off for Schottky and Frenkel pairs, nearly all in halides, and a like calculation of neutral oxygen vacancies was 0.8 eV off."}, "notes": ["Charges from +4 to −2 were calculated, in a supercell of 56 atoms whose images lie 11.1 Å apart. There, at one mean-value k-point, away from Γ, VASP relaxed 31 defect structures with PBEsol, and then, with r²SCAN, the best at each charge that the defect held. A relaxation stops, often at its first step in the second functional, once it is predicted to gain under 4 meV more in the first or 8 meV in the second, and that gain is counted. One that runs out of steps may have up to 50 meV left. The size correction (after Kumagai and Oba) uses a static permittivity of 8.3 to 8.4 by axis.", "Where Ni has a partly filled d or f shell, its levels are less sure, since r²SCAN misplaces such a shell.", "The remaining notes are on the crystal's structure and ground state.", "The gap in r²SCAN is typically 20 to 30% too narrow, by our tests."], "caution": "Some of these results are doubtful; see the notes after them.", "values": {"host_band_gap_eV": 3.3, "stable_charges": [1, 0, -1], "transition_levels": [{"charges": "+1/0", "above_valence_band_eV": 0.46, "below_conduction_band_eV": 2.84}, {"charges": "0/-1", "above_valence_band_eV": 2.14, "below_conduction_band_eV": 1.16}], "formation_energy_with_fermi_level_at_valence_band_top_eV": {"+2": 0.27, "+1": -0.21, "0": 0.25, "-1": 2.39, "-2": 5.98}, "formation_energy_with_fermi_level_in_mid_gap_eV": 0.25, "growth_for_these_energies": {"favours_the_defect": "most", "chemical_potentials_from_elements_at_0_K_eV": {"Ni": -0.21, "Zn": -1.43}, "in_equilibrium_with": ["solid Al₂Se₃ from the Materials Project", "solid NiSe from the Materials Project"]}, "unpaired_electrons": {"+1": 3, "0": 2, "-1": 1}, "capture_of_a_carrier": {"charge_before": -1, "captures": "hole", "zero_phonon_line_eV": 2.14, "relaxation_energy_eV": 0.23, "mean_phonon_energy_meV": 37, "huang_rhys_factor": 6.1, "classical_barrier_to_nonradiative_capture_eV": 4.02, "emission_peak_if_radiative_eV": 1.91, "emission_width_at_300_K_eV": 0.28}}, "structure": {"cell": {"a": 5.571, "c": 10.909}, "sites": [["Zn", "2a", 0, 0, 0], ["Al", "2b", 0, 0, 0.5], ["Al", "2c", 0, 0.5, 0.25], ["Se", "8g", 0.2385, 0.2511, 0.6313]], "relaxed_in": "r²SCAN", "starting_structure": "a measured one from the Crystallography Open Database"}, "ground_state": {"method": "r²SCAN", "program": "our DFT code", "energy_above_hull_meV_per_atom": 0, "magnetic_order": "none"}, "notes_on_the_results": {"notes": ["Aligned by the mean electrostatic potential, HSE06's valence-band top lies 0.33 eV below r²SCAN's, and its conduction-band bottom 0.10 eV above r²SCAN's, whose gap is 2.87 eV with the supercell's settings. Unless it is said below, a deep level stays put while those edges move, so its depth changes by that edge's shift.", "At a charge of 0, with two unpaired electrons and 82% of the atoms' spin on one Ni, it has 4 Se at 2.41 to 2.46 Å, where Zn had 4 Se at 2.47 Å. At a charge of −1, with one unpaired electron and 92% of the atoms' spin on one Ni, it has 4 Se at 2.40 to 2.43 Å, where Zn had 4 Se at 2.47 Å. At a charge of +1, with three unpaired electrons and 61% of the atoms' spin on one Ni, it has 4 Se at 2.37 Å, where Zn had 4 Se at 2.47 Å.", "At a charge of −1 the defect can capture a hole from the valence-band top, which frees 2.14 eV. The atoms then move, by 2.1 amu^½ Å in mass-weighted distance, and give 0.23 eV to phonons, so the emission peaks at 1.91 eV. Of that relaxation, 0.10 eV is the correction for the cell's size, mostly for the ions' polarisation beyond it. The motion and its forces are only those within the cell. By the forces that set off that motion, the phonons' mean energy is 37 meV, and so the Huang–Rhys factor is 6.1. That makes the band 0.22 eV wide at half its height in the cold, and 0.28 eV at 300 K. The two states' parabolas cross 4.0 eV up, which is the classical barrier to capture without light. Any error in HSE06's gap passes into these energies. Stiff modes rule the phonons' mean energy, so the Huang–Rhys factor is a lower bound. This isn't the light of a transition within Ni's own d or f shells, which wasn't calculated. The hole is taken from its band's edge, though by this method it first traps itself in this crystal, by 0.16 eV, which would lower the zero-phonon line by as much. In our tests in GaN, this method's emission peaks were 0.15 to 0.9 eV too low.", "These numbers aren't settled, and are only for information. With the Fermi level at the valence-band top, the formation energy came out at 2.01 eV at a charge of +4.", "With the Fermi level less than 0.21 eV above the valence-band top, or less than 0.91 eV below the conduction-band bottom, its energy is below zero, so it would form until it had pushed the Fermi level back.", "At a charge of +2, where it isn't stable, the last carriers may be the band's own, which only so small a cell holds near the defect. An electron that might trap itself beside it wasn't sought. Only the nearest neighbours are listed, so longer bonds may be left out. HSE06 often makes so wide a gap too narrow, by a few tenths of an eV or, in the widest, by over 2 eV, so levels may lie further from one edge or both than is given, and one just inside the true gap may be missed. The edges' error also passes into the formation energies of charged states, and of those with a shallow or localised carrier.", "The remaining notes are on the crystal's structure and ground state.", "Only estimates put some other structures of this formula higher, so one may still be lower. They rest partly on a stored DFT result in our DFT code's r²SCAN+rVV10, shifted by a fit to the scale of our DFT code's r²SCAN, and partly on a structure that a learned potential relaxed, and DFT didn't."]}, "run_times": {"this_property": ["Our DFT code, r²SCAN single point (7 atoms, 4×4×4 k-mesh): 7 s on 4 vCPUs (Intel Xeon 6975P-C).", "Our DFT code, HSE06 single point with band energies (7 atoms, 4×4×4 k-mesh, bands at 2 k-points): 39 s on 16 vCPUs (Intel Xeon).", "Our DFT code, r²SCAN single point with band energies (7 atoms, 128 k-points, bands at 4 k-points): 8 s on 4 vCPUs (Intel Xeon 6975P-C).", "Our DFT code, r²SCAN DFPT Γ-point phonons, permittivity and Born charges with their ground state (7 atoms, 5×5×5 k-mesh, further k-points of its own for the field's response): 28 s on 16 vCPUs (AMD EPYC).", "pydefect, finite-size charge corrections, 37 runs: 2 to 3 s each on 4 vCPUs, summing to 97 s.", "Its runs, timed or not, include those on the perfect crystal, and any on an element, but not those behind its hull of competing phases."]}}